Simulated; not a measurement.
{"formula": "KCd2Zn2P3", "space_group": "R-3m", "property": "relaxed structure and formation energy", "method": {"name": "r²SCAN", "program": "dft", "known_error": "On compounds other than oxides and halides in our tests, it missed measured formation enthalpies by 0.06 eV per atom and volumes by 1.6% on average. Its competing phases and elements may have used any of our builds. Put on one zero, their energies agreed within 0.13 meV per atom in nine of ten, but about one magnetic run in fifty ended in another state."}, "notes": ["A learned potential took the relaxation's first steps, and DFT finished it. No distortion of lower symmetry was looked for, except any that an order of spins or orbitals brings, so the crystal may be unstable against one.", "The hull is built from a list of measured and predicted phases of these elements, in the same method. Most of those were relaxed by a learned potential and then loosely by DFT, which in a few left the potential's cell as it was.", "A label such as P1 counts that element's sites, in the structure's order.", "Our list of phases has no other structure of this formula, so none was compared."], "values": {"formation_energy_eV_per_atom": -0.364, "energy_above_hull_meV_per_atom": 0, "cohesive_energy_eV_per_atom": 2.38, "band_gap_eV": 0.79, "gap_is_direct": true, "least_direct_gap_eV": 0.79, "density_g_per_cm3": 4.51, "volume_Å3_per_atom": 22.46, "magnetic_order": "none", "dimensions_of_bonding": 3, "is_polar": false, "nearest_neighbours_Å": {"Zn–P": 2.37, "Cd–P": 2.59, "K–P": 3.35}, "neighbours": {"K": "6 P at 3.35 Å [KP₆ octahedron, angles 75 to 105°]", "Cd": "4 P (1 at 2.59 and 3 at 2.66 Å) and 3 Zn at 3.33 Å [CdP₄ tetrahedron, angles 100 to 118°]", "Zn": "3 P at 2.37 Å and 3 Cd at 3.33 Å [ZnP₃ trigonal plane]", "P1": "6 Cd at 2.66 Å", "P2": "3 Zn at 2.37 Å, 1 Cd at 2.59 Å and 3 K at 3.35 Å"}, "shortest_distances_of_other_pairs_Å": {"Cd–Cd": 3.42, "K–Zn": 3.53}, "lowest_mixture_of_other_formulas": [{"formula": "KCd4P3", "space_group": "R-3m", "share_of_atoms": 0.5, "formation_energy_eV_per_atom": -0.307, "structure_is_from": "the Materials Project"}, {"formula": "KZn4P3", "space_group": "R-3m", "share_of_atoms": 0.5, "formation_energy_eV_per_atom": -0.411, "structure_is_from": "the Materials Project"}], "energy_above_that_mixture_meV_per_atom": -6}, "structure": {"cell": {"a": 4.088, "c": 37.237}, "sites": [["K", "3a", 0, 0, 0], ["Cd", "6c", 0, 0, 0.1999], ["Zn", "6c", 0, 0, 0.4037], ["P", "3b", 0, 0, 0.5], ["P", "6c", 0, 0, 0.2695]], "relaxed_in": "r²SCAN", "before_relaxation": {"source": "a calculated one, made by putting other elements into a structure from the Materials Project or the Crystallography Open Database and relaxing it with the learned potential PET-OMat", "space_group": "R-3m", "cell": {"a": 4.118, "c": 37.539}, "sites": [["K", "3a", 0, 0, 0], ["Cd", "6c", 0, 0, 0.1999], ["Zn", "6c", 0, 0, 0.404], ["P", "3b", 0, 0, 0.5], ["P", "6c", 0, 0, 0.2697]]}}, "notes_on_the_results": {"notes": ["Through its 4 P, Cd shares edges with 3 Cd, and corners with 9 Cd (Cd–P–Cd 100 to 180°) and 3 Zn. Through its 3 P, Zn shares corners with 3 Cd and 6 Zn (Zn–P–Zn 119°). That count leaves out K.", "The formation energy is relative to bcc K, hcp Cd, hcp Zn and black P (measured enthalpies usually start from red P or else from white P, which lies higher).", "The relaxed crystal is itself among the listed phases, one from our own calculations.", "No moments survive from a start with parallel spins.", "The band gap is direct, at Γ.", "At its size, the gap in r²SCAN is typically 20 to 40% too narrow, by our tests, and can be under half the real one."]}, "run_times": {"relaxation_and_ground_state": ["The learned potential PET-MAD, first guess at the structure, which DFT may not use (8 atoms): 10 s on 4 vCPUs (Intel Xeon).", "r²SCAN single point, 3 runs (8 atoms): from 8 s (64 k-points, spin-polarised) to 14 s (392 k-points) on 4 vCPUs (Intel Xeon), summing to 31 s.", "r²SCAN relaxation (8 atoms, 98 k-points, 4 steps): 13 s on 4 vCPUs (Intel Xeon).", "r²SCAN single point with band energies, 2 runs (8 atoms, 128 k-points): 8 s (bands at 3 k-points) and 15 s (bands at 88 k-points) on 4 vCPUs (Intel Xeon).", "Together these used 5.1 vCPU-minutes."]}}